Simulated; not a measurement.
{"formula": "Sc3Au2Ga3", "space_group": "Cmcm", "property": "optical response and colour of a metal", "method": {"name": "r²SCAN", "program": "dft", "known_error": "In our tests on 21 metals, its reflectance near 633 nm missed the measured one by 4 percentage points in the median, but by 19 to 28 in copper, TiN and AuAl₂, and in an earlier test by 38 in VN."}, "notes": ["The spectrum is that of independent particles, without local fields or spin–orbit coupling. The free electrons' damping isn't calculated, but taken as 0.1 eV. The transitions between bands are smeared by 0.1 eV, and their lifetimes, which would smooth peaks and dips, are left out.", "A reflectance is a flat surface's at normal incidence, and the colour is that of its mirror reflection in daylight. They and ε are means over polarisations. The film is free-standing and has that mean ε, and the sunlight is AM1.5G. The sphere is far smaller than the wavelength, and a value for a range is a mean over photon energy.", "r²SCAN puts the filled d bands of Au too high, so any transitions from them begin too low, in a true metal by some tenths of an eV.", "The lowest plasmon is taken as the first energy at which ε₁ rises through zero with an ε₂ under 2, or under 5 if that zero is sharp. The strongest peak of energy loss can lie far higher. Over 8 eV ε₁ often grazes zero, so the plasmon can be many eV wide, and another zero could have counted. Its energy hasn't been tested against measurement."], "values": {"unscreened_plasma_energy_of_free_electrons_eV": 3.16, "least_unscreened_plasma_energy_over_polarisations_eV": 2.54, "polarisation_of_plasmon_and_onset": "along a", "lowest_plasmon_eV": 13.77, "interband_onset_eV": null, "reflectance_percent": {"450 nm": 45, "550 nm": 45, "633 nm": 51, "650 nm": 52}, "permittivity_at_633_nm": {"ε1": -0.98, "ε2": 16}, "interband_ε2": {"0.5 eV": 60, "0.75 eV": 57, "1 eV": 41, "1.25 eV": 29, "1.5 eV": 20, "2 eV": 15, "3 eV": 12, "5 eV": 11}, "plasmonic_quality_−ε1/ε2_at_633_nm": 0.06, "colour_CIELAB": {"L*": 74, "a*": 2, "b*": 2, "C*": 4}, "sunlight_absorbed_by_an_opaque_piece_percent": 44, "daylight_through_a_10_nm_film_percent": 31, "width_of_hyperbolic_range_eV": 0.0, "absorption_of_a_small_sphere_in_water_um2_per_um3": {"400 to 700 nm": 18, "700 to 1350 nm": 6.0}, "mean_interband_ε2_from_800_to_2500_nm": 41}, "structure": {"cell": {"a": 4.249, "b": 10.166, "c": 13.924}, "sites": [["Sc", "4c", 0, 0.1529, 0.25], ["Sc", "8f", 0, 0.4171, 0.1116], ["Au", "8f", 0, 0.2939, 0.6071], ["Ga", "4c", 0, 0.8702, 0.25], ["Ga", "8f", 0, 0.1119, 0.0368]], "relaxed_in": "r²SCAN", "starting_structure": "a guess, made by putting other elements into a known structure and scaling its cell"}, "ground_state": {"method": "r²SCAN", "program": "dft", "energy_above_hull_meV_per_atom": 15, "magnetic_order": "none"}, "notes_on_the_results": {"notes": ["The free electrons' plasma energy is 3.16 eV (4.0 along a, 2.8 along b and 2.5 along c). The plasmon is given for light polarised along a, where the crystal conducts best. That polarisation's ε₁ first rises through zero at 1.61 eV, but with an ε₂ of 16 that is too damped to count as a plasmon. The lowest zero that is sharp, or has little loss, is the plasmon at 13.77 eV.", "Up to 8 eV, the mean ε₂ of the transitions between bands has a local peak of 61 at 0.6 eV. For light polarised along a, the ε₂ of the transitions between bands is already over 1 at 0.3 eV, the lowest energy that is looked at, so no onset is given. A clear window, in which it stays under 1 just above the plasmon, is looked for only where the plasmon lies under 5 eV.", "At 633 nm, by axis, ε is 1.5 + 15i along a, −3.9 + 14i along b and −0.60 + 18i along c. Depending on the polarisation, it reflects 47% along a, 54% along b and 53% along c, a contrast of 7 points.", "The absorption of a small sphere of it in water has no strong, clear peak between 0.5 and 5 eV, but rises to 47 μm² per μm³ by 5 eV. The sphere's plasmon needs ε₁ near −3.5 and a small ε₂.", "From 1.62 eV to 3.00 eV, ε₁ is negative for one polarisation and positive for another, and that is the widest of several such stretches. But to count as hyperbolic it has to be larger in size than ε₂ in both, and no such range is 0.05 eV wide. Within that stretch it comes nearest at 2.11 eV, where ε is 2.1 + 14i along a, −1.9 + 12i along b and −0.77 + 15i along c."]}, "run_times": {"this_property": ["r²SCAN single point with independent-particle optics (16 atoms, 240 k-points, 120-point k-mesh for the optics, 230 bands, k·p interpolation between the k-points): 84 s on 16 vCPUs (Intel Xeon)."]}}